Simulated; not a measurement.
{"material": "α-In₂Se₃-type In₂Te₃ (fourfold side down) on α-In₂Se₃-type In₂Te₃ (fourfold side up), parallel", "series": ["One layer on α-In₂Se₃-type In₂Te₃ (fourfold side up), parallel, on a common lattice: the upper layer changes", "α-In₂Se₃-type In₂Te₃ (fourfold side down) on one layer, parallel, on a common lattice: the lower layer changes", "Bilayers of one compound, of α-In₂Se₃'s type, with a centre of inversion: the compound changes"], "method": "Plane-wave PAW DFT in VASP, with static nuclei and a dipole correction, for a free-standing stack. It's relaxed in r²SCAN+rVV10 at 380 eV and 9×9 k-points, and again in each of rev-vdW-DF2, optB86b-vdW and LDA, on that method's own lattice. The lattice is the lone layer's. HSE06-D3(BJ) gives single points on the r²SCAN+rVV10 structures, at 350 eV and 6×6 k-points. Levels are generalised Kohn–Sham ones, on the mesh and the lines of symmetry, or for HSE06 on its mesh and at the main method's edges and valleys. Spin–orbit coupling is left out unless it's named, and starts with spin were tried in r²SCAN+rVV10. Each layer's type of structure is assumed, and it may never have been made in that form. The whole upper layer is shifted along the cell's long diagonal, and at each shift only its mean place in the plane is held. Each stacking keeps its symmetry, which in the hollows is threefold. Barriers and stresses are read from a Fourier series through those energies and slopes. Real bilayers switch by moving their walls, so the barrier gives no coercive field. The FFT grids are set by hand, so that compared runs share them, and VASP warns wherever one is under its accurate size.", "definitions": "In the eclipsed stacking the facing anions lie over each other, and the hollow ones are a third and two thirds of the cell's long diagonal from it. A stacking's letters are its planes' sites from the bottom, with capitals for the anions and a space between layers. Two layers are parallel if the sites run the same way from the first plane of each to its second. The binding energy is against the layers alone on the same lattice, per area of one interface, and a spacing is between the facing planes of atoms.", "known_errors": ["Against measurements, r²SCAN+rVV10's mean absolute error, as a share of their mean, is 16% for the steps of BN's and four dichalcogenides' parallel stacks of 2 to 6 layers (chiefly Wang et al., arXiv:2108.07659, and Cao et al., arXiv:2407.20303; 14 values, mostly too low; 18% in changes between like cases, with 13 of 16 the right way; mark met); 2.8% for a BN bilayer's steps up to 1.7 GPa (arXiv:2609.30491; 5 values, mostly too high; 13% in changes between like cases, with 10 of 10 the right way; mark met); 6% for the splittings at K between the layers of WSe₂ (2 values; 36% in changes between like cases, with 1 of 1 the right way; mark met); 7% for bilayers' shear modes (10 values, mostly too low; 29% in changes between like cases, with 4 of 4 the right way; mark met); 6% for their breathing modes (7 values, mostly too low; 48% in changes between like cases, with 5 of 5 the right way; mark met); 51% for a shear wall's width in WS₂ (Weston et al., arXiv:1911.12664, who don't define it; 1 value, too high; mark missed); 0.3% for hexagonal layers' lattice constants, against their bulk crystals' (11 values, mostly too high; 2.2% in changes between like cases, with 53 of 53 the right way; mark met); 1.6% for the distances between layers' middles, against their bulk crystals' (13 values, mostly too high; 3.4% in changes between like cases, with 67 of 67 the right way; mark met). The marks are our own, and were set beforehand.", "Barriers and binding energies weren't checked against measurements. In an early sample of these bilayers, the bridge's energy differs from the RPA's by 6% (40 cases, and 30% at worst) in r²SCAN+rVV10, and by 77% (40 cases, mostly above, and 124% at worst) in HSE06-D3(BJ). Neither the RPA nor HSE06-D3(BJ) has its own spacings, on which that energy depends steeply.", "The LDA has no long-range dispersion. Its binding energies in an early sample of bilayers differ from r²SCAN+rVV10's by 34% (144 cases, mostly below, and 50% at worst).", "In an early sample, Quantum ESPRESSO differs from VASP by 7% (47 cases, mostly below, and at worst −9.9 against +1.9 mV) in the step, and 11% (56 cases, mostly below, and 18% at worst) in the bridge's energy. Each such percentage is the sum of the differences' sizes over the sum of the values'. A later case can differ by more than the sample's worst.", "A Janus layer's own step differs between the codes through Quantum ESPRESSO's potentials, which were made for PBE. In one MoSSe layer its step is 11% under VASP's with PseudoDojo's and 5% over with SG15's, while harder potentials move VASP's by under 2%.", "Band edges and gaps weren't checked against measurements. These methods' gaps, HSE06's included, are usually under a free layer's quasiparticle gap.", "Sliding needn't be the easiest way out of a hollow, since a layer of this type can also change into its β form. "], "doubts": ["Some of these results are doubtful; see the notes after them."], "layers_from_the_bottom": [{"layer": "α-In₂Se₃-type In₂Te₃ (fourfold side up)", "structure": "of α-In₂Se₃'s type", "r²SCAN+rVV10": {"own_lattice_constant_A": 4.324, "strain_percent": 0.0, "size_of_its_own_step_V": 1.005}}, {"layer": "α-In₂Se₃-type In₂Te₃ (fourfold side down)", "structure": "of α-In₂Se₃'s type", "r²SCAN+rVV10": {"own_lattice_constant_A": 4.324, "strain_percent": 0.0, "size_of_its_own_step_V": 1.005}}], "symmetry": "The pair has a centre of inversion at every shift, so no stacking has a dipole, and it isn't a sliding ferroelectric.", "lattice_constant_A": {"r²SCAN+rVV10": 4.324, "rev-vdW-DF2": 4.347, "optB86b-vdW": 4.336, "LDA": 4.264}, "binding_energy_in_the_lower_hollow_meV_per_A2": {"r²SCAN+rVV10": 14.96, "LDA": 11.8}, "stackings": {"first hollow": {"sites": "AcBbA BaAcB", "spacing_A": {"r²SCAN+rVV10": 3.421, "rev-vdW-DF2": 3.298, "optB86b-vdW": 3.289, "LDA": 3.164}, "upward_force_left_on_the_upper_layer_eV_per_A_per_cell": {"HSE06-D3(BJ)": -0.125}, "shear_mode_of_rigid_layers_per_cm": {"r²SCAN+rVV10": 9.9, "optB86b-vdW": 10.1, "LDA": 10.8}, "breathing_mode_of_rigid_layers_per_cm": {"r²SCAN+rVV10": 18.2, "rev-vdW-DF2": 18.5, "optB86b-vdW": 18.7, "LDA": 20.2}, "gap_eV": {"r²SCAN+rVV10": 0.806, "optB86b-vdW": 0.4, "LDA": 0.428, "HSE06": 1.061}, "valence_and_conduction_edges_against_the_vacuum_above_eV": {"r²SCAN+rVV10": [-5.791, -4.985], "optB86b-vdW": [-5.593, -5.193], "LDA": [-5.613, -5.186], "HSE06": [-5.967, -4.906]}, "their_places": {"r²SCAN+rVV10": ["0.29 of the way from Γ to M, with 50% and 50% on the layers from the bottom", "Γ, with 50% and 50% on the layers from the bottom"], "rev-vdW-DF2 with spin–orbit coupling": ["Γ, with 50% and 50% on the layers from the bottom", "Γ, with 50% and 50% on the layers from the bottom"], "HSE06": ["0.29 of the way from Γ to M, with 50% and 50% on the layers from the bottom", "Γ, with 50% and 50% on the layers from the bottom"]}}, "second hollow": {"sites": "AcBbA CbBaC", "energy_over_the_first_hollow_meV_per_cell": {"r²SCAN+rVV10": -4.6, "LDA": -18.44, "HSE06-D3(BJ)": -20.79}, "spacing_A": {"r²SCAN+rVV10": 3.334, "rev-vdW-DF2": 3.136, "optB86b-vdW": 3.137, "LDA": 2.971}, "upward_force_left_on_the_upper_layer_eV_per_A_per_cell": {"HSE06-D3(BJ)": -0.136}, "shear_mode_of_rigid_layers_per_cm": {"r²SCAN+rVV10": 11.1, "optB86b-vdW": 12.7, "LDA": 14.6}, "breathing_mode_of_rigid_layers_per_cm": {"r²SCAN+rVV10": 16.8, "rev-vdW-DF2": 17.4, "optB86b-vdW": 17.5, "LDA": 19.0}, "gap_eV": {"r²SCAN+rVV10": 0.793, "LDA": 0.413, "HSE06": 1.053}, "valence_and_conduction_edges_against_the_vacuum_above_eV": {"r²SCAN+rVV10": [-5.789, -4.996], "LDA": [-5.609, -5.197], "HSE06": [-5.964, -4.911]}, "their_places": {"r²SCAN+rVV10": ["0.29 of the way from Γ to M, with 50% and 50% on the layers from the bottom", "Γ, with 50% and 50% on the layers from the bottom"], "rev-vdW-DF2 with spin–orbit coupling": ["Γ, with 50% and 50% on the layers from the bottom", "Γ, with 50% and 50% on the layers from the bottom"], "HSE06": ["0.29 of the way from Γ to M, with 50% and 50% on the layers from the bottom", "Γ, with 50% and 50% on the layers from the bottom"]}}, "bridge": {"sites": "midway between the hollows", "energy_over_the_first_hollow_meV_per_cell": {"r²SCAN+rVV10": 21.19, "LDA": 21.55, "HSE06-D3(BJ)": 30.85}, "spacing_A": {"r²SCAN+rVV10": 3.545, "LDA": 3.264}, "upward_force_left_on_the_upper_layer_eV_per_A_per_cell": {"HSE06-D3(BJ)": -0.125}}, "eclipsed": {"sites": "AcBbA AcCbA", "energy_over_the_first_hollow_meV_per_cell": {"r²SCAN+rVV10": 101.13, "LDA": 101.33, "HSE06-D3(BJ)": 173.5}, "spacing_A": {"r²SCAN+rVV10": 4.259, "rev-vdW-DF2": 4.155, "optB86b-vdW": 4.138, "LDA": 4.08}, "upward_force_left_on_the_upper_layer_eV_per_A_per_cell": {"HSE06-D3(BJ)": -0.091}}}, "sliding_between_the_hollows": {"methods_agree_on_the_lower_hollow": "yes", "barrier_from_the_lower_hollow_meV_per_cell": {"r²SCAN+rVV10": 25.81, "LDA": 40.31}, "barrier_from_the_lower_hollow_meV_per_A2": {"r²SCAN+rVV10": 1.594, "LDA": 2.56}, "barrier_from_the_higher_hollow_meV_per_cell": {"r²SCAN+rVV10": 21.2, "LDA": 21.87}, "largest_shear_stress_out_of_the_lower_hollow_MPa": {"r²SCAN+rVV10": 313.0, "LDA": 510.0}}, "r²SCAN+rVV10_along_the_long_diagonal": {"shift_from_the_eclipsed_stacking_A": [0.0, 1.248, 2.497, 3.121, 3.745, 4.369, 4.993, 6.241], "energy_meV_per_cell": [101.13, 46.99, 0.0, 9.99, 21.19, 7.91, -4.6, 55.25], "spacing_A": [4.259, 3.536, 3.421, 3.469, 3.545, 3.393, 3.334, 3.679]}, "r²SCAN+rVV10_structure_in_the_second_hollow": {"cell_A": [[3.7448, -2.1621, 0.0], [3.7448, 2.1621, 0.0], [0.0, 0.0, 32.0]], "fractional_positions": {"Te": "0.0000 0.0000 0.2182; 0.3333 0.3333 0.3203; 0.0000 0.0000 0.4479; 0.6667 0.6667 0.5521; 0.3333 0.3333 0.6797; 0.6667 0.6667 0.7818"}}, "notes_on_the_results": {"doubts": ["In optB86b-vdW a layer's own planes begin to slip between the hollows, and may give way between the sampled shifts, so no barrier, stress or wall is given.", "In rev-vdW-DF2 a smooth curve misses the calculated energies or slopes by over 5% of the barrier, so what is read from that curve is rough."]}, "run_times": ["r²SCAN+rVV10 relaxation in VASP, 3 runs (5 atoms): 178 to 259 s each on 8 vCPUs (AMD EPYC, Intel Xeon).", "r²SCAN+rVV10 relaxation in VASP, 8 runs (10 atoms): 410 to 1,813 s each on 16 vCPUs (AMD EPYC, Intel Xeon).", "r²SCAN+rVV10 single point and bands in VASP, 2 runs (10 atoms): 238 to 249 s each on 32 vCPUs (AMD EPYC, Intel Xeon).", "r²SCAN+rVV10 single points in VASP, 2 runs (10 atoms): 687 to 834 s each on 16 vCPUs (AMD EPYC, Intel Xeon).", "rev-vdW-DF2 relaxation in VASP, 5 runs (5 to 10 atoms): 77 to 360 s each on 8 vCPUs (AMD EPYC, Intel Xeon).", "rev-vdW-DF2 relaxation in VASP, 5 runs (10 atoms): 302 to 1,076 s each on 16 vCPUs (AMD EPYC, Intel Xeon).", "rev-vdW-DF2 single point and bands in VASP, 2 runs (10 atoms): 162 to 398 s each on 16 vCPUs (AMD EPYC).", "rev-vdW-DF2 single point and bands with spin–orbit coupling in VASP, 2 runs (10 atoms): 553 to 1,182 s each on 32 vCPUs (AMD EPYC).", "rev-vdW-DF2 single points in VASP, 2 runs (10 atoms): 578 to 583 s each on 8 vCPUs (AMD EPYC).", "optB86b-vdW relaxation in VASP, 5 runs (5 to 10 atoms): 74 to 374 s each on 8 vCPUs (AMD EPYC).", "optB86b-vdW relaxation in VASP, 5 runs (10 atoms): 289 to 1,067 s each on 16 vCPUs (AMD EPYC, Intel Xeon).", "optB86b-vdW single point and bands in VASP, 2 runs (10 atoms): 160 to 225 s each on 16 vCPUs (AMD EPYC).", "optB86b-vdW single points in VASP, 2 runs (10 atoms): 399 to 518 s each on 8 vCPUs (AMD EPYC).", "LDA relaxation in VASP, 5 runs (5 to 10 atoms): 50 to 265 s each on 8 vCPUs (AMD EPYC).", "LDA relaxation in VASP, 5 runs (10 atoms): 277 to 828 s each on 16 vCPUs (AMD EPYC, Intel Xeon).", "LDA single point and bands in VASP, 2 runs (10 atoms): 148 to 152 s each on 16 vCPUs (AMD EPYC).", "LDA single points in VASP, 2 runs (10 atoms): 420 to 426 s each on 8 vCPUs (AMD EPYC, Intel Xeon).", "HSE06-D3(BJ) single point in VASP, 4 runs (10 atoms): 1,159 to 3,219 s each on 32 vCPUs (AMD EPYC).", "r²SCAN+rVV10 single points with spin in VASP, 2 runs (10 atoms): 663 to 685 s each on 16 vCPUs (AMD EPYC).", "r²SCAN+rVV10 single points of the layers, together and alone, in VASP, 2 runs (10 atoms): 294 to 341 s each on 16 vCPUs (AMD EPYC).", "r²SCAN+rVV10 relaxation in VASP (10 atoms): 1,673 s on 32 vCPUs (AMD EPYC)."]}